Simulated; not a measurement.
{"series": "Guests making the same hops into vacancies of amorphous Ru₅₀Ti₅₀, in which only the guest changes", "guest": "Bi", "host": "amorphous Ru₅₀Ti₅₀", "what": "One Bi atom on a site of Ru or Ti, hopping into a vacancy of that site's element beside it. A real glass needn't diffuse by vacancies, which can close up, above all when it's warm.", "method": "Plane-wave PAW DFT in our DFT code, in neutral cells at the host's own lattice, with a Gaussian smearing of 0.1 eV and no vibrational terms. r²SCAN relaxed the atoms to about 0.025 eV/Å, and ran climbing-image elastic bands to 0.06, at the one k-point (¼, ¼, ¼) and without the program's default test that a top has only one unstable direction. Its energies are single points with a search for lower electronic states, on a shifted 2×2×2 mesh, with a smooth cutoff centred on 510 eV, and are extrapolated to no smearing. PBEsol and RPBE have the same structures, scaled to the host's volume in that functional, with no relaxation or search of their own, so a very low barrier can come out negative. They start from r²SCAN's state, or for a foreign guest from V to Ni afresh, with a moment on it.", "search": "The learned potential PET-MAD-S 1.6 tried 24 random vacancies, each with up to three of its nearest like atoms. 20 stayed open at both ends of a hop with a barrier, and each took its easiest such hop. r²SCAN ran 12 of them for the host's own atom, and these are among those that it confirmed. So they aren't a fair sample of all its sites, and probably favour that atom over a guest. A guest starts from that atom's band. The potential also relaxed three bowed paths for it, and r²SCAN ran the lowest that went another way, if that was about as low. Other neighbours' hops, and the vacancy's way back round the guest, weren't tried.", "definitions": "The substitution energy is that of exchanging a host atom for the guest, with both elements as reservoirs. It and the binding count from any lower state to which the host relaxed once its atom was put back (host_settled_by_eV). A vacancy's formation energy is against its own element too. The binding is positive where the guest makes the vacancy cheaper to form. The barrier is the path's top over its start. The activation over the host's own atom is the guest's barrier, less that atom's on the same hop and less the binding. An element's reference is its crystal, relaxed in each functional: rhombohedral Bi; hexagonal close-packed Ru; hexagonal close-packed Ti. A rate is (kT/h) exp(−barrier/kT), with that prefactor assumed, for a guest that is already at the start. It ignores the hop back, and so is no rate of diffusion. Neighbours lie within 0.45 Å of the sum of the two covalent radii. Charges and volumes are Bader's, and are null where the program warned of unstable basins at or beside the guest, and for Be, whose charges proved erratic. Moments are Hirshfeld's, and in a host that is otherwise no magnet a small one on the cell alone may be an artefact. atoms_near lists those within 3.6 Å of the guest, by their x, y and z from it in Å. band is at the one k-point, and gives each image's distance of the guest from its start in Å, and its energy in eV. Of the other bands, an unfinished one was usually stopped as too high, so its top is no saddle, and one to no well ends under 0.05 eV below its top. band's_warnings are the program's own codes. estimated_change_at_a_relaxed_volume_eV comes from the pressures and the bulk modulus, and isn't included in any value.", "lab_check": "This missed its check. In 14 cases in glasses of metals alone, changes between guests in the main method's mean activation over the host's own atom were set against those in measured activation energies of diffusion (Hahn et al., 1987; Dörner and Mehrer, 1991; Sharma et al., 1994; Faupel et al., 2003). They were off by a mean of 0.28 eV, or 99% of their measured size, and 3 of the 6 over 0.3 eV had the right sign. No barrier, binding, substitution energy or vacancy's energy was checked by itself.", "known_errors": "Sites differ, and one guest's barriers in one host scatter by a median 60% of their mean. A missed path leaves a barrier too high. Twice as many bowed paths from another seed moved 48 barriers by a mean of 0.000 eV (0.0% of their mean size). Going from the one k-point to the mesh moved 1309 barriers of voids and vacancies by a mean of 0.05 eV (5% of their mean size), and a 3×3×3 mesh then moved 16 voids' barriers by a mean of 0.02 eV (1% of their mean size). VASP's r²SCAN, on the same structures, differed from 23 barriers by a mean of 0.005 eV (0.5% of their mean size). The test of a top's order left 13 voids' barriers unchanged, 12 of them in metallic glasses. Three more, in trial cells of nitrides, gave no comparison, as the repeat found a lower start. No larger cell was tried.", "the_host": {"cells": "3 periodic cells with no surface, chosen from four or five for a low energy and no strong Bragg peak, though so small a cell can be partly ordered or demixed. Learned potentials quenched them from the melt (NEP89, under 1 GPa, at about 100 K/ps; PET-MAD-S 1.6 at about 100 and 2000 K/ps). The learned PET-MAD-S 1.6 annealed each briefly and kept whichever of 510 or more local disturbances, swaps of unlike atoms among them, lowered it, and r²SCAN relaxed it to about zero stress. Such a glass can still settle further, and a deposited film can be more porous, less pure or crystalline.", "atoms_in_a_cell": {"Ru": 50, "Ti": 50}, "in_r²SCAN_without_spin": {"density_g_cm3": 8.17, "one_cell's_rough_bulk_modulus_GPa": 200, "states_at_the_Fermi_level_per_eV_and_atom": 0.7, "mean_Bader_charges_e": {"Ru": -1.29, "Ti": 1.29}}}, "over_the_hops": {"on_Ru_sites": {"substitution_energy_eV": {"count": 3, "mean": {"r²SCAN": 1.46, "PBEsol": 1.27, "RPBE": 1.45}, "r²SCAN's_range": [1.03, 1.7], "r²SCAN's_standard_error": 0.21, "methods'_agreement_beyond_0.05_eV": {"on_each_member's_sign": {"agree": 3, "disagree": 0}, "on_each_pair's_order": {"agree": 3, "disagree": 0}}}, "binding_to_the_vacancy_eV": {"count": 3, "mean": {"r²SCAN": 0.67, "PBEsol": 0.66, "RPBE": 0.6}, "r²SCAN's_range": [0.33, 1.24], "r²SCAN's_standard_error": 0.29, "methods'_agreement_beyond_0.05_eV": {"on_each_member's_sign": {"agree": 3, "disagree": 0}, "on_each_pair's_order": {"agree": 3, "disagree": 0}}}, "barrier_eV": {"count": 2, "mean": {"r²SCAN": 0.49, "PBEsol": 0.4, "RPBE": 0.37}, "r²SCAN's_range": [0.19, 0.8], "r²SCAN's_standard_error": 0.3, "methods'_agreement_beyond_0.05_eV": {"on_each_member's_sign": {"agree": 1, "disagree": 0, "too_close_to_tell": 1}, "on_each_pair's_order": {"agree": 1, "disagree": 0}}}, "activation_over_the_host's_own_atom_eV": {"count": 2, "mean": {"PBEsol": -1.03, "RPBE": -0.98}, "r²SCAN's_range": [-1.15], "r²SCAN's_standard_error": 0.14, "methods'_agreement_beyond_0.05_eV": {"on_each_member's_sign": {"agree": 2, "disagree": 0}, "on_each_pair's_order": {"agree": 1, "disagree": 0}}}}, "on_Ti_sites": {"substitution_energy_eV": {"count": 1, "mean": {"r²SCAN": 2.02, "PBEsol": 1.82, "RPBE": 1.95}, "methods'_agreement_beyond_0.05_eV": {"on_each_member's_sign": {"agree": 1, "disagree": 0}}}, "binding_to_the_vacancy_eV": {"count": 1, "mean": {"r²SCAN": 0.48, "PBEsol": 0.4, "RPBE": 0.41}, "methods'_agreement_beyond_0.05_eV": {"on_each_member's_sign": {"agree": 1, "disagree": 0}}}, "barrier_eV": {"count": 1, "mean": {"r²SCAN": 0.41, "PBEsol": 0.37, "RPBE": 0.28}, "methods'_agreement_beyond_0.05_eV": {"on_each_member's_sign": {"agree": 1, "disagree": 0}}}, "activation_over_the_host's_own_atom_eV": {"count": 1, "mean": {"PBEsol": -0.97, "RPBE": -1.04}, "methods'_agreement_beyond_0.05_eV": {"on_each_member's_sign": {"agree": 1, "disagree": 0}}}}}, "hops": [{"hop": 1, "cell": 1, "between_sites_of": "Ru", "doubts": ["Some of these results are doubtful; see the notes after them."], "barrier_eV": {"r²SCAN": 0.8, "PBEsol": 0.81, "RPBE": 0.69}, "end_over_start_eV": {"r²SCAN": 0.81, "PBEsol": 0.86, "RPBE": 0.74}, "substitution_energy_eV": {"r²SCAN": 1.64, "PBEsol": 1.43, "RPBE": 1.6}, "binding_to_the_vacancy_eV": {"r²SCAN": 1.24, "PBEsol": 1.15, "RPBE": 1.06}, "activation_over_the_host's_own_atom_eV": {"r²SCAN": -1.15, "PBEsol": -1.08, "RPBE": -1.05}, "barrier_of_the_host's_own_atom_eV": {"r²SCAN": 0.7, "RPBE": 0.68}, "vacancy's_formation_energy_with_no_guest_eV": {"r²SCAN": 1.43, "PBEsol": 1.34, "RPBE": 1.22}, "log10_of_the_hop's_rate_per_s": {"100 °C": {"r²SCAN": 2.1, "PBEsol": 2.0, "RPBE": 3.6, "spread": 1.6}, "400 °C": {"r²SCAN": 7.2, "PBEsol": 7.1, "RPBE": 8.0, "spread": 0.9}}, "in_r²SCAN": {"with_no_vacancy": {"distance_from_the_site_Å": 0.2, "neighbours": {"Ru": {"count": 4, "shortest_Å": 2.64, "mean_Å": 2.93}, "Ti": {"count": 8, "shortest_Å": 2.68, "mean_Å": 2.92}}, "charge_e": -0.85, "volume_Å³": 24.6, "moment_μB": 0.0}, "at_the_start": {"neighbours": {"Ru": {"count": 2, "shortest_Å": 2.74, "mean_Å": 2.76}, "Ti": {"count": 9, "shortest_Å": 2.79, "mean_Å": 2.98}}, "charge_e": -1.11, "volume_Å³": 27.8, "moment_μB": 0.0}, "at_the_top": {"neighbours": {"Ru": {"count": 4, "shortest_Å": 2.59, "mean_Å": 2.88}, "Ti": {"count": 6, "shortest_Å": 2.7, "mean_Å": 3.01}}, "charge_e": -0.59, "volume_Å³": 25.9, "moment_μB": 0.0, "atoms_near": "Ru 1.28 -1.52 -1.66; Ti 0.19 2.35 1.31; Ti -2.34 0.37 1.32; Ru 2.43 1.17 -0.48; Ti -0.79 -2.78 -0.62; Ti -2.54 -0.44 -1.59; Ru 2.13 0.21 2.20; Ru 0.94 -2.42 1.71; Ti 2.97 -1.31 0.52; Ti -0.14 -0.66 3.29; Ru -1.94 -1.97 1.99"}, "moving_most_across_the_top": "the guest", "at_the_end": {"neighbours": {"Ru": {"count": 5, "shortest_Å": 2.6, "mean_Å": 2.88}, "Ti": {"count": 6, "shortest_Å": 2.72, "mean_Å": 2.95}}, "charge_e": -0.55, "volume_Å³": 25.0, "moment_μB": 0.0}, "jump_Å": 1.43, "neighbours_left_behind": 5, "other_atoms_that_moved_over_1_Å": [], "band": [[0.0, 0.0], [0.2, 0.08], [0.5, 0.38], [0.7, 0.64], [1.1, 0.75], [1.2, 0.75], [1.4]], "moved_with_spin": false, "rise_in_the_cell's_pressure_from_start_to_top_GPa": 0.48, "estimated_change_at_a_relaxed_volume_eV": {"barrier": -0.01}}, "notes_on_the_results": {"doubts": ["The end lies under 0.05 eV below the top, on the band or in the single points, so the guest may fall straight back."]}}, {"hop": 2, "cell": 1, "between_sites_of": "Ru", "no_barrier": "From both sites the guest relaxed to within 1 Å of one place, so it makes no hop between them.", "substitution_energy_eV": {"r²SCAN": 1.7, "PBEsol": 1.5, "RPBE": 1.68}, "binding_to_the_vacancy_eV": {"r²SCAN": 0.43, "PBEsol": 0.49, "RPBE": 0.44}, "barrier_of_the_host's_own_atom_eV": {"r²SCAN": 0.74, "PBEsol": 0.69, "RPBE": 0.67}, "vacancy's_formation_energy_with_no_guest_eV": {"r²SCAN": 1.45, "PBEsol": 1.38, "RPBE": 1.3}, "in_r²SCAN": {"with_no_vacancy": {"distance_from_the_site_Å": 0.2, "neighbours": {"Ru": {"count": 4, "shortest_Å": 2.7, "mean_Å": 2.92}, "Ti": {"count": 7, "shortest_Å": 2.76, "mean_Å": 2.84}}, "charge_e": -0.8, "volume_Å³": 24.5, "moment_μB": 0.0}, "at_the_start": {"neighbours": {"Ru": {"count": 2, "shortest_Å": 3.04, "mean_Å": 3.07}, "Ti": {"count": 8, "shortest_Å": 2.72, "mean_Å": 2.92}}, "charge_e": -1.04, "volume_Å³": 28.1, "moment_μB": 0.0, "atoms_near": "Ti 2.72 0.00 -0.13; Ti -1.52 2.18 0.60; Ti -2.41 -0.98 0.96; Ti 0.81 -2.10 1.75; Ti 0.85 1.46 -2.33; Ti 0.52 -2.64 -1.38; Ru -0.57 -0.79 -2.88; Ru 1.90 2.45 -0.09; Ti -2.52 0.02 -1.81; Ti -0.75 0.51 3.13; Ru -2.08 -2.51 -1.06"}}}, {"hop": 3, "cell": 2, "between_sites_of": "Ru", "barrier_eV": {"r²SCAN": 0.19, "PBEsol": 0.0, "RPBE": 0.06}, "end_over_start_eV": {"r²SCAN": -0.08, "PBEsol": -0.29, "RPBE": -0.19}, "substitution_energy_eV": {"r²SCAN": 1.03, "PBEsol": 0.88, "RPBE": 1.08}, "binding_to_the_vacancy_eV": {"r²SCAN": 0.33, "PBEsol": 0.33, "RPBE": 0.31}, "activation_over_the_host's_own_atom_eV": {"PBEsol": -0.99, "RPBE": -0.91}, "vacancy's_formation_energy_with_no_guest_eV": {"PBEsol": 1.84, "RPBE": 1.68}, "log10_of_the_hop's_rate_per_s": {"100 °C": {"r²SCAN": 10.3, "PBEsol": 12.9, "RPBE": 12.1, "spread": 2.6}, "400 °C": {"r²SCAN": 11.7, "PBEsol": 13.1, "RPBE": 12.7, "spread": 1.4}}, "in_r²SCAN": {"with_no_vacancy": {"distance_from_the_site_Å": 0.3, "neighbours": {"Ru": {"count": 8, "shortest_Å": 2.68, "mean_Å": 2.86}, "Ti": {"count": 5, "shortest_Å": 2.79, "mean_Å": 2.95}}, "charge_e": -0.22, "volume_Å³": 20.5, "moment_μB": 0.0}, "at_the_start": {"neighbours": {"Ru": {"count": 7, "shortest_Å": 2.65, "mean_Å": 2.88}, "Ti": {"count": 4, "shortest_Å": 2.78, "mean_Å": 2.83}}, "charge_e": -0.28, "volume_Å³": 22.1, "moment_μB": 0.0, "cell's_moment_μB": 0.9, "atoms_near": "Ru -2.48 -0.87 0.29; Ru 0.57 1.45 -2.21; Ti 0.92 2.61 0.31; Ti 1.06 0.16 2.59; Ru -0.50 -2.77 0.10; Ru 2.74 0.66 0.12; Ti -1.66 -0.13 -2.29; Ru -1.45 1.05 2.27; Ti 1.92 -2.17 -0.14; Ru 0.66 -1.62 -2.49; Ru -1.23 -1.62 2.52; Ti 2.63 -0.15 -2.37"}, "at_the_top": {"neighbours": {"Ru": {"count": 6, "shortest_Å": 2.64, "mean_Å": 2.96}, "Ti": {"count": 6, "shortest_Å": 2.67, "mean_Å": 3.08}}, "charge_e": -0.33, "volume_Å³": 23.9, "moment_μB": 0.0, "cell's_moment_μB": 0.4}, "moving_most_across_the_top": "the guest", "at_the_end": {"neighbours": {"Ru": {"count": 6, "shortest_Å": 2.75, "mean_Å": 2.95}, "Ti": {"count": 7, "shortest_Å": 2.69, "mean_Å": 3.01}}, "charge_e": -0.49, "volume_Å³": 24.0, "moment_μB": 0.0}, "jump_Å": 2.01, "neighbours_left_behind": 5, "other_atoms_that_moved_over_1_Å": [], "band": [[0.0, 0.0], [0.1, 0.06], [0.1, 0.11], [0.2, 0.05], [0.7, 0.15], [1.1, 0.19], [1.1, 0.19], [1.5, 0.12], [1.9, -0.01], [2.0, -0.02]], "moved_with_spin": false, "rise_in_the_cell's_pressure_from_start_to_top_GPa": -0.33, "estimated_change_at_a_relaxed_volume_eV": {"barrier": 0.01}}}, {"hop": 4, "cell": 3, "between_sites_of": "Ti", "barrier_eV": {"r²SCAN": 0.41, "PBEsol": 0.37, "RPBE": 0.28}, "end_over_start_eV": {"r²SCAN": 0.25, "PBEsol": 0.31, "RPBE": 0.24}, "substitution_energy_eV": {"r²SCAN": 2.02, "PBEsol": 1.82, "RPBE": 1.95}, "binding_to_the_vacancy_eV": {"r²SCAN": 0.48, "PBEsol": 0.4, "RPBE": 0.41}, "activation_over_the_host's_own_atom_eV": {"PBEsol": -0.97, "RPBE": -1.04}, "vacancy's_formation_energy_with_no_guest_eV": {"r²SCAN": 2.28, "PBEsol": 2.26, "RPBE": 2.06}, "log10_of_the_hop's_rate_per_s": {"100 °C": {"r²SCAN": 7.4, "PBEsol": 7.9, "RPBE": 9.1, "spread": 1.7}, "400 °C": {"r²SCAN": 10.1, "PBEsol": 10.4, "RPBE": 11.0, "spread": 0.9}}, "in_r²SCAN": {"with_no_vacancy": {"distance_from_the_site_Å": 0.2, "neighbours": {"Ru": {"count": 7, "shortest_Å": 2.68, "mean_Å": 2.79}, "Ti": {"count": 6, "shortest_Å": 2.69, "mean_Å": 3.09}}, "charge_e": -0.19, "volume_Å³": 20.8, "moment_μB": 0.0}, "at_the_start": {"neighbours": {"Ru": {"count": 7, "shortest_Å": 2.65, "mean_Å": 2.82}, "Ti": {"count": 4, "shortest_Å": 2.71, "mean_Å": 2.96}}, "charge_e": -0.22, "volume_Å³": 21.9, "moment_μB": 0.0}, "at_the_top": {"neighbours": {"Ru": {"count": 6, "shortest_Å": 2.64, "mean_Å": 2.85}, "Ti": {"count": 4, "shortest_Å": 2.81, "mean_Å": 3.14}}, "charge_e": -0.04, "volume_Å³": 22.6, "moment_μB": 0.0}, "moving_most_across_the_top": "the guest", "at_the_end": {"neighbours": {"Ru": {"count": 7, "shortest_Å": 2.7, "mean_Å": 2.72}, "Ti": {"count": 4, "shortest_Å": 2.78, "mean_Å": 2.95}}, "charge_e": -0.12, "volume_Å³": 20.3, "moment_μB": 0.0}, "jump_Å": 2.54, "neighbours_left_behind": 6, "other_atoms_that_moved_over_1_Å": [], "band": [[0.0, 0.0], [0.1, 0.03], [0.4, 0.11], [0.7, 0.3], [1.3, 0.36], [1.8, 0.42], [2.2, 0.3], [2.4, 0.31], [2.5, 0.3], [2.5, 0.28]], "moved_with_spin": false, "rise_in_the_cell's_pressure_from_start_to_top_GPa": 0.29, "estimated_change_at_a_relaxed_volume_eV": {"barrier": 0.0}}}], "run_times": ["r²SCAN relaxations and elastic bands in our DFT code, for a hop into a vacancy, 4 runs (99 atoms): 27 to 46 s each on one H200.", "searches for lower electronic states, and single points in r²SCAN, PBEsol and RPBE, in our DFT code, 6 runs (99 to 100 atoms): 41 to 124 s each on one H200.", "a search for paths on the learned potential PET-MAD-S 1.6, 4 runs (99 atoms): 37 to 457 s each on 4 vCPUs (AMD EPYC, Intel Xeon).", "r²SCAN relaxations and elastic bands in our DFT code, for a hop into a vacancy, 4 runs (99 atoms): 16 to 44 s each on one H100.", "searches for lower electronic states, and single points in r²SCAN, PBEsol and RPBE, in our DFT code, 9 runs (99 to 100 atoms): 42 to 148 s each on one H100.", "r²SCAN relaxations in our DFT code, of a guest on the host's site, 4 runs (100 atoms): 206 to 335 s each on 8 vCPUs (AMD EPYC 9755).", "r²SCAN relaxation of an element's crystal in our DFT code, 3 runs (2 atoms): 12 to 18 s each on 8 vCPUs (AMD EPYC).", "PBEsol relaxation of an element's crystal in our DFT code, 3 runs (2 atoms): 8 to 12 s each on 8 vCPUs (AMD EPYC).", "RPBE relaxation of an element's crystal in our DFT code, 3 runs (2 atoms): 8 to 13 s each on 8 vCPUs (AMD EPYC)."]}